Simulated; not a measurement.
{"material": "amorphous Ge₁₄Se₄₇Te₃₉", "nominal_atomic_percent": {"Ge": 14.0, "Se": 47.0, "Te": 39.0}, "how_its_cells_were_made": "A learned potential (a NEP) cooled 6 melts of about 100 atoms (starting temperature 1200 K) at 0.7 K/ps, under 0.3 GPa, and another, PET-MAD, annealed them. VASP, in r²SCAN+rVV10 without spin, then relaxed each glass's atoms and volume at 0 K. The melts were cooled under a load, which was chosen to bring six trial glasses near their measured densities. So fast a quench leaves more disorder than a real glass has, and the composition may really crystallise or unmix.", "cells": 6, "density": {"method": "The volume that VASP's r²SCAN+rVV10 gave after the learned potential's quench.", "known_error": "It was about 4% under the measured density in 32 chalcogenide glasses and films.", "g_per_cm3": 4.89}, "thermal_conductivity": {"method": "Calculated by the harmonic theory of Allen and Feldman, in r²SCAN+rVV10 without spin, by our plane-wave PAW DFT code. That relaxed each cell's atoms again at its volume, to 0.003 eV/Å, and found its force constants by perturbation theory, at 300 eV and Γ. They were interpolated to 4×4×4 wavevectors, with the long-ranged forces of the Born charges. Those forces are left out in cells 1, 2, 3 and 6, where the filled and empty levels at that k-point, which may be a defect's, lie within 0.5 eV, and the levels there are smeared by 0.05 eV. A mode's diffusivity sums its couplings to the others by the heat flux, and we gave that sum's delta function a Gaussian's standard deviation of 0.31 to 0.32 meV, which is four spacings of the lower half of the modes. The modes have Bose–Einstein statistics, and the structure is frozen at every temperature. Anharmonicity, the long free paths of sound waves, any electrons' heat and a film's interfaces are left out.", "known_error": "It usually reads low, and it failed its check on changes. For about 35 chalcogenide glasses and films at room temperature, it gave a median of about 0.75 of the measured value, and 0.6 to 1.15 for eight in ten. Most bulk selenides read about 0.7, as did Ge₂Sb₂Te₅, the best-measured film, while one laboratory's films and two Te-rich glasses mostly read high. It followed the changes among bulk Ge–Ga–Se glasses, but among like tellurides it did worse than assuming none. Other temperatures are unchecked, and many such glasses soften or crystallise below 600 K.", "numerical_tests": "In tests on about ten chalcogenide cells, another k-point moved the value at 300 K by up to 4%, and the recommended 500 eV by about 1% at most. Leaving out the Born charges' forces lowered it by 2 to 6%. VASP's force constants, with our own sum, gave 7% more in one cell. Twice the atoms moved GeSe₂'s by −1 ± 3%.", "cautions": ["Some of these results are doubtful; see the notes after them."], "at_300_k_w_per_m_k": 0.13, "its_standard_error_over_the_cells": 0.004, "by_cell_at_300_k_w_per_m_k": {"1": 0.132, "2": 0.119, "3": 0.139, "4": 0.127, "5": 0.141, "6": 0.124}, "thermal_diffusivity_at_300_k_mm2_per_s": 0.108, "by_temperature_w_per_m_k": {"100 K": 0.122, "150 K": 0.127, "200 K": 0.129, "250 K": 0.13, "300 K": 0.13, "400 K": 0.131, "500 K": 0.131, "600 K": 0.131}, "notes_on_the_results": {"cautions": ["In cells 3 and 4, some interpolated modes away from Γ are imaginary, and are left out.", "In cell 3, halving or doubling the Gaussian changes the value at 300 K by 13%.", "In cell 3, halving or doubling the Gaussian changes the value at 100 K by 15%."]}}, "minimum_thermal_conductivity": {"method": "Cahill and Pohl's formula, for comparison, with the speeds of sound from Voigt's averages of VASP's r²SCAN+rVV10 elastic constants. For those a learned potential proposed how the ions follow a strain.", "known_error": "It reads high. For about 35 chalcogenides, the value at 300 K was a median 1.3 times the measured one, and 1.1 to 2.1 for eight in ten. Such cells' Young's moduli average about 14% under the measured ones, so the speeds are probably a little low.", "longitudinal_and_transverse_speeds_km_per_s": [2.14, 1.16], "at_300_k_w_per_m_k": 0.24, "at_high_temperature_w_per_m_k": 0.24}, "thermodynamics": {"method": "Our harmonic sums over the same r²SCAN+rVV10 modes of our DFT code, at constant volume.", "known_error": "They weren't checked against measurements. They leave out anharmonicity, expansion, the glass transition and the configurational entropy.", "heat_capacity_j_per_g_k": {"100 K": 0.194, "150 K": 0.222, "200 K": 0.236, "250 K": 0.243, "300 K": 0.247, "400 K": 0.251, "500 K": 0.253, "600 K": 0.254}, "vibrational_entropy_at_300_k_j_per_k_and_mole_of_atoms": 45.5, "zero_point_energy_mev_per_atom": 22.7}, "vibrations": {"method": "Our sums over the same harmonic r²SCAN+rVV10 modes and Allen–Feldman diffusivities of our DFT code, with the cells pooled. A participation ratio is 1 where all atoms share a mode's energy equally.", "known_error": "They weren't checked against measurements. In four cells of various glasses, VASP's wavenumbers agreed within about 5 cm⁻¹ (root mean square). So small a cell describes the lowest band poorly, and overstates a localised mode's participation ratio.", "columns": ["per cent of the modes", "their mean diffusivity in mm²/s", "per cent of the conductivity at 300 K", "their mean participation ratio at Γ", "per cent of the infrared intensity at Γ, by the Born charges of cells 4 and 5"], "by_wavenumber_per_cm": {"0 to 20": [3.7, 0.442, 15.9, 0.37, 0.5], "20 to 40": [11.4, 0.254, 27.8, 0.45, 2.5], "40 to 60": [13.1, 0.172, 21.6, 0.43, 4.3], "60 to 80": [12.9, 0.13, 16.1, 0.44, 8.4], "80 to 100": [11.7, 0.092, 10.3, 0.38, 7.7], "100 to 120": [6.9, 0.053, 3.5, 0.27, 5.6], "120 to 140": [3.8, 0.025, 0.9, 0.14, 4.8], "140 to 160": [4.0, 0.016, 0.6, 0.08, 5.4], "160 to 180": [5.7, 0.019, 1.0, 0.09, 7.7], "180 to 200": [5.5, 0.013, 0.6, 0.09, 6.0], "200 to 220": [4.8, 0.008, 0.3, 0.07, 3.4], "220 to 240": [3.5, 0.006, 0.2, 0.06, 9.0], "240 to 260": [3.4, 0.013, 0.4, 0.08, 10.8], "260 to 280": [4.5, 0.012, 0.5, 0.08, 11.9], "280 to 300": [3.6, 0.01, 0.3, 0.08, 10.2], "300 to 320": [1.4, 0.005, 0.1, 0.05, 1.9], "320 to 340": [0.1, 0.0, 0.0, 0.04, 0.0]}}, "run_times": ["r²SCAN+rVV10 relaxation, perturbation theory and Allen–Feldman sums in our DFT code, 4 runs (100 atoms): 2,884 to 3,557 s each on 16 vCPUs (AMD EPYC).", "r²SCAN+rVV10 relaxation, perturbation theory with a field and Allen–Feldman sums in our DFT code, 2 runs (100 atoms): 2,990 to 3,243 s each on 16 vCPUs (AMD EPYC)."]}